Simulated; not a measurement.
{"formula": "La6TeO12", "space_group": "R-3", "property": "relaxed structure and formation energy", "method": {"name": "r²SCAN", "program": "dft", "known_error": "On oxides and halides in our tests, it missed measured formation enthalpies by 0.07 eV per atom and volumes by 1% on average. Its competing phases and elements may have used any of our builds. Put on one zero, their energies agreed within 0.13 meV per atom in nine of ten, but about one magnetic run in fifty ended in another state."}, "notes": ["A learned potential took the relaxation's first steps, and DFT finished it. No distortion of lower symmetry was looked for, except any that an order of spins or orbitals brings, so the crystal may be unstable against one.", "The values with spin–orbit coupling rest on a further run, with no atom moved. All the others leave it out.", "The hull is built from a list of measured and predicted phases of these elements, in the same method. Most of those were relaxed by a learned potential and then loosely by DFT, which in a few left the potential's cell as it was.", "A label such as O1 counts that element's sites, in the structure's order.", "The formation energy is relative to double hcp La, trigonal Te and O₂ molecules.", "Our list of phases has no other structure of this formula, so none was compared.", "The gap in r²SCAN is typically 20 to 30% too narrow, by our tests."], "structure": {"cell": {"a": 10.354, "c": 9.928}, "sites": [["La", "18f", 0.0462, 0.2537, 0.649], ["Te", "3a", 0, 0, 0], ["O", "18f", 0.0364, 0.2278, 0.4049], ["O", "18f", 0.0415, 0.176, 0.8932]], "relaxed_in": "r²SCAN", "before_relaxation": {"source": "a calculated one from the Open Quantum Materials Database", "space_group": "R-3", "cell": {"a": 10.31, "c": 9.882}, "sites": [["La", "18f", 0.0458, 0.2535, 0.6488], ["Te", "3a", 0, 0, 0], ["O", "18f", 0.0362, 0.2273, 0.4046], ["O", "18f", 0.0412, 0.1779, 0.8921]]}}, "values": {"formation_energy_eV_per_atom": -3.271, "energy_above_hull_meV_per_atom": 0, "cohesive_energy_eV_per_atom": 6.43, "band_gap_eV": 3.57, "gap_is_direct": false, "least_direct_gap_eV": 3.71, "density_g_per_cm3": 6.23, "volume_Å3_per_atom": 16.17, "magnetic_order": "none", "formation_energy_with_spin_orbit_eV_per_atom": -3.268, "band_gap_with_spin_orbit_eV": 3.57, "least_direct_gap_with_spin_orbit_eV": 3.71, "dimensions_of_bonding": 3, "is_polar": false, "nearest_neighbours_Å": {"Te–O": 1.96, "La–O": 2.33}, "neighbours": {"La": "7 O at 2.33 to 2.79 Å", "Te": "6 O at 1.96 Å [TeO₆ octahedron, angles 86 to 94°]", "O1": "4 La at 2.33 to 2.43 Å", "O2": "1 Te at 1.96 Å and 3 La (1 at 2.55, 1 at 2.66 and 1 at 2.79 Å)"}, "shortest_distances_of_other_pairs_Å": {"La–La": 3.81}, "lowest_mixture_of_other_formulas": [{"formula": "La2O3", "space_group": "P-3m1", "share_of_atoms": 0.526, "formation_energy_eV_per_atom": -3.683, "structure_is_from": "the Materials Project"}, {"formula": "La2TeO6", "space_group": "P2_12_12_1", "share_of_atoms": 0.474, "formation_energy_eV_per_atom": -2.741, "structure_is_from": "the Materials Project"}], "energy_above_that_mixture_meV_per_atom": -34}, "notes_on_the_results": {"notes": ["Through its 7 O, La shares edges with 8 La and 1 Te, and corners with 2 La and 1 Te. Through its 6 O, Te shares edges with 6 La, and corners with 6 La.", "The relaxed crystal is itself among the listed phases, one built by analogy with a form of Y₆TeO₁₂.", "No moments survive from a start with parallel spins.", "The band gap is indirect, from the zone-boundary point k = (0.5, 0.5, 0) to Γ. The least direct gap lies at a point near k = (0.08, 0.03, 0). Here k is in the reciprocal axes of the conventional cell."]}, "run_times": {"relaxation_and_ground_state": ["The learned potential PET-MAD, first guess at the structure, which DFT may not use (19 atoms): 11 s on 4 vCPUs (AMD EPYC).", "r²SCAN single point, 2 runs (19 atoms): 10 s (3×3×3 k-mesh) and 27 s (54 k-points, spin-polarised) on 4 vCPUs (AMD EPYC).", "r²SCAN single point (19 atoms, 162 k-points): 9 s on 16 vCPUs (AMD EPYC).", "r²SCAN relaxation (19 atoms, 54 k-points, 6 steps): 9 s on 16 vCPUs (AMD EPYC).", "r²SCAN single point with band energies, 2 runs (19 atoms, 54 k-points): 7 s (bands at 33 k-points) and 9 s (bands at 25 k-points) on 16 vCPUs (AMD EPYC).", "r²SCAN single point with band energies (19 atoms, 54 k-points, bands at 15 k-points): 13 s on 4 vCPUs (AMD EPYC).", "r²SCAN+SOC single point with band energies (19 atoms, 3×3×3 k-mesh, bands at 11 k-points): 14 s on 16 vCPUs (AMD EPYC).", "Together these used 17 vCPU-minutes."]}}